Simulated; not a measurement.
{"material": "amorphous SiO₂/largely crystalline HfO₂ with an oxide layer of 75% Tl and 25% La", "family": "dipole layers between amorphous silica and largely crystalline hafnia", "design": {"dopant": "Tl", "codopant": "La", "share": 25}, "added_cations_1e14_per_cm2": {"La": 1.81, "Tl": 5.44}, "method": "Learned potentials made this structure. NEP89 quenched the two films, and PET-MAD relaxed them, and then, with every mass set to 25 u, melted the middle of the stack at 5000 K, held it at 3200 K for 4.5 ps, cooled it to 1400 K in 9 ps and then to 100 K, and relaxed it. r²SCAN at 500 eV (PAW, Γ point, dipole correction) then relaxed it for up to 12 steps, towards 0.12 eV/Å. Atoms tagged 0 stayed where the potentials put them, and those tagged 2 moved as one body. The undoped stacks' and crystalline oxides' values were calculated beforehand in the DFT code, with the same PAW files. A threshold shift is the vacuum step of a blank, which is the same stack with a layer of HfO₂, less this stack's.", "check_against_measurements": "This method missed its check: for six elements, differences between mean shifts were 0.32 V off, where 0.25 was allowed and predicting no change gives 0.44. That supports a large change's direction, and not its size. The other quantities are unchecked. No measured shift was compared for Tl.", "limits": "There is no silicon channel, gate metal or fixed charge, and the layer was put at the interface by hand. The potentials have no explicit long-range electrostatics. PET-MAD's energies favour large dipoles more than r²SCAN's do, so it probably exaggerates differences between layers. The slab's free faces can set its gap. The melt's height is fixed by an assumed volume for each oxide, which the added thickness mostly repeats.", "note": "This is one small glass. Its step scatters from glass to glass by 0.6 to 1.2 V, depending on the layer, so only the mean of many is a prediction. A state's shares are as the DFT code divides it among the atoms, and another division would give other shares.", "zero_of_the_shifts": "The blank only adds HfO₂ to HfO₂, which should shift nothing, yet its vacuum step lies 0.26 ± 0.05 V from that of the stack with no layer, for an unknown cause. So the zero of these shifts is unsure by about that much, and those from the blank were mostly more negative than the measured ones.", "threshold_shift_of_all_cells_V": {"mean": -1.09, "standard_error": 0.087, "cells": 125, "mean_from_the_stack_with_no_layer": -0.82}, "r2SCAN": {"vacuum_step_hafnia_less_silica_eV": 0.237, "slab_gap_eV": 2.905, "highest_filled_state_shares": {"Si": 0.0, "O": 0.88, "Hf": 0.04, "La": 0.0, "Tl": 0.07}, "lowest_empty_state_shares": {"Si": 0.01, "O": 0.33, "Hf": 0.03, "La": 0.05, "Tl": 0.57}, "threshold_shift_V": -2.379, "largest_force_left_eV_per_angstrom": 0.219, "dopants": {"La": {"effective_coordination_number": 5.79, "oxygen_bond_angstrom": 2.453, "share_of_its_oxygens_on_Si": 0.22, "share_of_its_oxygens_on_Hf": 0.89}, "Tl": {"effective_coordination_number": 3.27, "oxygen_bond_angstrom": 2.637, "share_of_its_oxygens_on_Si": 0.53, "share_of_its_oxygens_on_Hf": 0.53}}, "Si_O_Si_bridges": 45, "oxygens_on_one_Si": 6, "O_O_bonds": 0}, "structure_from_the_learned_potentials": {"cell_angstrom": [10.5, 10.5, 29.0], "elements": "Si Si O O O Si O Si Si O O Si O O Si O O O O O O Si O O Si Si Si Si O O O Si O O O O Si O Si O O O O O Si O O O Si O O Si O Si O O Si O O O Si O Si O O O O O Si O Si O Hf O Hf O O O O O O O O O Hf Hf Hf Hf O O O O O O O Hf Hf Hf O O O O O Hf Hf O O O O Hf O Hf O O O Hf O Hf Hf O Hf O O Hf O O O O Hf Hf Hf O Hf O O O O O Hf O Hf O O O La Tl Tl O O La O Tl O Tl O O Tl Tl", "tags": "11010011101110000100101101000010011000100000001101111100010111110011101111111111112121212122211211222122222122221212212212121221212111212111122211111111111111", "positions_angstrom": [[8.992, 5.74, 11.527], [5.657, 7.49, 9.565], [6.332, 1.3, 5.261], [1.466, 3.272, 11.511], [5.314, 8.679, 8.469], [4.929, 1.329, 6.115], [2.064, 1.929, 13.686], [7.609, 3.296, 10.484], [0.782, 10.084, 11.873], [9.841, 3.925, 6.988], [6.105, 2.598, 10.4], [8.612, 0.85, 12.285], [10.191, 0.514, 12.655], [1.359, 10.039, 5.508], [8.41, 9.022, 7.455], [3.289, 8.158, 5.688], [5.456, 6.79, 6.484], [7.684, 4.68, 11.4], [3.045, 9.826, 7.701], [9.927, 9.384, 7.026], [4.422, 6.493, 10.062], [8.284, 3.799, 7.45], [3.866, 2.256, 11.655], [2.762, 6.759, 13.234], [10.483, 0.13, 6.153], [2.916, 8.345, 13.204], [7.74, 1.018, 6.036], [6.879, 6.454, 7.179], [4.402, 2.863, 6.195], [0.426, 1.409, 7.023], [1.87, 0.629, 11.306], [3.821, 6.833, 6.467], [3.861, 0.31, 5.425], [6.042, 8.907, 13.519], [7.479, 10.267, 17.998], [8.003, 7.577, 6.85], [0.567, 2.962, 7.414], [3.082, 6.84, 7.946], [2.3, 1.988, 12.122], [7.867, 2.301, 7.022], [8.279, 9.181, 9.047], [9.19, 0.723, 5.282], [6.716, 6.516, 8.798], [3.444, 5.372, 5.841], [4.472, 10.071, 8.474], [1.948, 3.514, 6.84], [7.974, 1.183, 13.698], [5.777, 0.362, 11.866], [2.856, 9.693, 6.071], [1.465, 9.087, 12.976], [8.503, 2.09, 11.171], [3.334, 5.743, 9.089], [6.132, 8.25, 10.914], [5.19, 9.417, 14.867], [8.104, 3.951, 9.042], [0.556, 2.949, 9.033], [3.469, 4.04, 6.79], [0.015, 9.232, 10.704], [7.447, 10.14, 6.817], [3.906, 8.914, 12.021], [5.042, 1.438, 10.893], [4.348, 0.355, 9.881], [0.901, 4.055, 10.216], [3.65, 8.866, 14.596], [3.98, 4.497, 8.296], [5.157, 0.792, 7.649], [2.037, 5.187, 9.846], [8.202, 9.877, 11.588], [5.495, 9.268, 12.029], [7.414, 4.981, 6.754], [8.923, 8.841, 10.527], [8.747, 7.248, 10.867], [9.397, 3.725, 18.29], [9.385, 2.529, 20.045], [7.609, 1.063, 19.65], [2.355, 7.693, 20.083], [9.519, 10.473, 19.527], [7.643, 2.369, 18.148], [7.632, 4.893, 17.937], [0.602, 2.248, 18.035], [2.566, 2.728, 16.339], [5.972, 2.506, 20.079], [2.372, 9.481, 23.73], [2.302, 2.565, 20.071], [2.37, 2.796, 22.205], [4.1, 0.979, 19.651], [5.87, 8.045, 22.21], [7.653, 6.371, 19.575], [4.121, 6.642, 21.724], [4.15, 2.496, 18.342], [9.372, 9.477, 23.735], [7.62, 9.164, 21.918], [2.37, 1.42, 23.677], [9.32, 7.803, 20.056], [5.155, 0.532, 14.976], [4.123, 0.131, 23.302], [5.923, 3.769, 18.432], [0.636, 6.482, 19.523], [2.371, 6.671, 23.68], [0.621, 9.164, 21.914], [0.624, 6.643, 21.723], [5.874, 5.282, 19.79], [0.62, 3.914, 21.912], [5.871, 2.797, 22.205], [7.622, 0.13, 23.303], [2.368, 4.229, 23.731], [7.619, 6.644, 21.724], [0.321, 7.735, 17.945], [4.12, 1.393, 21.721], [7.621, 5.38, 23.303], [0.623, 1.392, 21.719], [9.371, 2.796, 22.204], [0.634, 4.839, 17.925], [5.872, 4.225, 23.734], [5.97, 8.785, 16.1], [4.12, 5.38, 23.305], [7.622, 1.392, 21.72], [4.283, 1.737, 16.402], [0.622, 5.38, 23.302], [9.371, 6.667, 23.677], [0.682, 1.143, 19.692], [4.121, 3.915, 21.916], [2.328, 0.04, 19.428], [9.371, 8.046, 22.209], [5.823, 10.422, 19.874], [4.124, 9.167, 21.913], [9.371, 1.416, 23.673], [9.698, 10.237, 16.499], [2.372, 8.047, 22.207], [5.848, 8.98, 18.285], [0.622, 0.131, 23.301], [5.801, 2.965, 16.356], [4.04, 6.451, 19.58], [9.395, 5.265, 19.718], [5.87, 9.474, 23.739], [4.546, 0.127, 17.672], [9.372, 4.227, 23.732], [4.114, 4.932, 17.965], [2.341, 3.753, 18.348], [4.243, 7.687, 17.967], [9.249, 8.987, 18.159], [5.872, 1.415, 23.672], [7.622, 3.915, 21.915], [5.868, 6.666, 23.68], [0.613, 1.638, 15.618], [4.628, 6.262, 15.976], [7.766, 4.62, 15.08], [7.611, 7.731, 18.036], [10.144, 4.958, 10.664], [7.657, 1.124, 16.036], [5.867, 7.792, 20.026], [4.525, 5.16, 12.55], [9.372, 5.947, 13.066], [1.013, 5.134, 14.084], [9.31, 3.011, 16.128], [2.345, 5.245, 19.738], [2.243, 9.128, 17.253], [8.749, 8.206, 14.312]]}, "structure_after_r2SCAN": {"cell_angstrom": [10.5, 10.5, 29.0], "elements": "Si Si O O O Si O Si Si O O Si O O Si O O O O O O Si O O Si Si Si Si O O O Si O O O O Si O Si O O O O O Si O O O Si O O Si O Si O O Si O O O Si O Si O O O O O Si O Si O Hf O Hf O O O O O O O O O Hf Hf Hf Hf O O O O O O O Hf Hf Hf O O O O O Hf Hf O O O O Hf O Hf O O O Hf O Hf Hf O Hf O O Hf O O O O Hf Hf Hf O Hf O O O O O Hf O Hf O O O La Tl Tl O O La O Tl O Tl O O Tl Tl", "tags": "11010011101110000100101101000010011000100000001101111100010111110011101111111111112121212122211211222122222122221212212212121221212111212111122211111111111111", "positions_angstrom": [[9.012, 5.717, 11.543], [5.648, 7.475, 9.554], [6.332, 1.3, 5.261], [1.491, 3.212, 11.567], [5.314, 8.679, 8.469], [4.929, 1.329, 6.115], [2.302, 1.761, 13.723], [7.606, 3.304, 10.468], [0.765, 10.121, 11.7], [9.841, 3.925, 6.988], [6.106, 2.618, 10.341], [8.618, 0.836, 12.199], [10.225, 0.582, 12.531], [1.359, 10.039, 5.508], [8.41, 9.022, 7.455], [3.289, 8.158, 5.688], [5.456, 6.79, 6.484], [7.689, 4.673, 11.383], [3.045, 9.826, 7.701], [9.927, 9.384, 7.026], [4.421, 6.487, 10.044], [8.284, 3.799, 7.45], [3.916, 2.272, 11.628], [2.671, 6.658, 12.721], [10.483, 0.13, 6.153], [2.775, 8.233, 12.828], [7.74, 1.018, 6.036], [6.879, 6.454, 7.179], [4.402, 2.863, 6.195], [0.426, 1.409, 7.023], [1.923, 0.641, 11.258], [3.821, 6.833, 6.467], [3.861, 0.31, 5.425], [5.823, 8.894, 13.41], [6.711, 10.297, 17.657], [8.003, 7.577, 6.85], [0.567, 2.962, 7.414], [3.082, 6.84, 7.946], [2.385, 1.943, 12.142], [7.867, 2.301, 7.022], [8.279, 9.181, 9.047], [9.19, 0.723, 5.282], [6.716, 6.516, 8.798], [3.444, 5.372, 5.841], [4.472, 10.071, 8.474], [1.948, 3.514, 6.84], [8.029, 1.195, 13.624], [5.825, 0.344, 11.744], [2.856, 9.693, 6.071], [1.325, 8.961, 12.68], [8.491, 2.064, 11.092], [3.322, 5.735, 9.099], [6.163, 8.23, 10.88], [4.772, 9.404, 14.607], [8.104, 3.951, 9.042], [0.556, 2.949, 9.033], [3.469, 4.04, 6.79], [-0.009, 9.361, 10.485], [7.447, 10.14, 6.817], [3.826, 8.945, 11.763], [5.062, 1.455, 10.838], [4.315, 0.392, 9.845], [0.92, 4.007, 10.265], [3.329, 8.708, 14.303], [3.98, 4.497, 8.296], [5.157, 0.792, 7.649], [2.048, 5.138, 9.851], [8.234, 9.833, 11.592], [5.419, 9.269, 11.897], [7.414, 4.981, 6.754], [8.939, 8.822, 10.501], [8.832, 7.23, 10.846], [8.551, 3.753, 17.909], [8.511, 2.534, 19.626], [6.762, 1.101, 19.25], [1.513, 7.699, 19.628], [8.69, 10.489, 19.217], [6.766, 2.414, 17.735], [6.766, 4.919, 17.506], [-0.277, 2.286, 17.652], [1.618, 2.869, 15.952], [5.063, 2.511, 19.619], [1.523, 9.464, 23.302], [1.494, 2.537, 19.631], [1.521, 2.78, 21.776], [3.243, 1.034, 19.154], [5.02, 8.029, 21.782], [6.783, 6.35, 19.172], [3.271, 6.626, 21.296], [3.274, 2.506, 17.786], [8.522, 9.46, 23.306], [6.771, 9.148, 21.489], [1.52, 1.404, 23.249], [8.519, 7.805, 19.652], [4.68, 0.512, 14.584], [3.273, 0.115, 22.874], [5.029, 3.769, 17.974], [-0.196, 6.478, 19.096], [1.521, 6.654, 23.251], [-0.229, 9.147, 21.486], [-0.226, 6.627, 21.295], [5.008, 5.264, 19.343], [-0.229, 3.898, 21.483], [5.021, 2.781, 21.776], [6.772, 0.113, 22.875], [1.519, 4.212, 23.303], [6.77, 6.628, 21.296], [-0.518, 7.746, 17.503], [3.27, 1.376, 21.292], [6.772, 5.364, 22.875], [-0.226, 1.376, 21.29], [8.522, 2.78, 21.776], [-0.221, 4.887, 17.519], [5.023, 4.209, 23.305], [5.484, 8.821, 15.878], [3.271, 5.364, 22.877], [6.773, 1.376, 21.292], [3.359, 1.777, 15.753], [-0.228, 5.363, 22.874], [8.522, 6.651, 23.249], [-0.147, 1.137, 19.276], [3.272, 3.898, 21.488], [1.476, 0.055, 18.878], [8.522, 8.03, 21.78], [4.946, 10.454, 19.445], [3.274, 9.15, 21.485], [8.521, 1.4, 23.245], [8.984, 10.291, 16.208], [1.522, 8.03, 21.779], [5.035, 9.021, 17.924], [-0.228, 0.115, 22.872], [4.899, 2.977, 15.832], [3.181, 6.467, 19.155], [8.538, 5.275, 19.313], [5.021, 9.458, 23.31], [3.738, 0.184, 17.133], [8.522, 4.21, 23.303], [3.246, 4.971, 17.535], [1.489, 3.757, 17.913], [3.455, 7.721, 17.527], [8.432, 8.988, 17.884], [5.022, 1.398, 23.243], [6.772, 3.898, 21.486], [5.019, 6.649, 23.251], [-0.3, 1.65, 15.27], [4.142, 6.276, 15.676], [7.262, 4.895, 14.812], [6.809, 7.744, 17.705], [10.162, 4.904, 10.706], [6.783, 1.195, 15.715], [5.023, 7.781, 19.621], [4.494, 5.071, 12.523], [9.317, 5.898, 13.092], [0.87, 5.523, 14.324], [8.494, 3.114, 15.796], [1.503, 5.241, 19.327], [1.463, 9.109, 16.754], [8.458, 8.382, 14.453]]}, "run_times": ["melt and quench of 2 cells with the learned potential PET-MAD, 64 runs (158 atoms): 2,806 to 4,915 s each on 4 vCPUs (AMD EPYC, Intel Xeon).", "r²SCAN relaxation, 125 runs (158 atoms): 82 to 870 s each on 16 vCPUs (AMD EPYC, Intel Xeon).", "HSE06 single point, 4 runs (158 atoms): 416 to 994 s each on 16 vCPUs (AMD EPYC, Intel Xeon)."]}